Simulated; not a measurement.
{"formula": "Nb2GaSb3", "space_group": "P-4m2", "property": "optical response and colour of a metal", "method": {"name": "r²SCAN", "program": "dft", "known_error": "In our tests on 21 metals, its reflectance near 633 nm missed the measured one by 4 percentage points in the median, but by 19 to 28 in copper, TiN and AuAl₂, and in an earlier test by 38 in VN."}, "notes": ["The spectrum is that of independent particles, without local fields or spin–orbit coupling. The free electrons' damping isn't calculated, but taken as 0.1 eV. The transitions between bands are smeared by 0.1 eV, and their lifetimes, which would smooth peaks and dips, are left out.", "A reflectance is a flat surface's at normal incidence, and the colour is that of its mirror reflection in daylight. They and ε are means over polarisations. The film is free-standing and has that mean ε, and the sunlight is AM1.5G. The sphere is far smaller than the wavelength, and a value for a range is a mean over photon energy.", "The lowest plasmon is taken as the first energy at which ε₁ rises through zero with an ε₂ under 2, or under 5 if that zero is sharp. The strongest peak of energy loss can lie far higher. Over 8 eV ε₁ often grazes zero, so the plasmon can be many eV wide, and another zero could have counted. Its energy hasn't been tested against measurement."], "values": {"unscreened_plasma_energy_of_free_electrons_eV": 1.89, "least_unscreened_plasma_energy_over_polarisations_eV": 1.76, "polarisation_of_plasmon_and_onset": "none, as they are those of the mean ε", "lowest_plasmon_eV": 17.95, "interband_onset_eV": null, "reflectance_percent": {"450 nm": 51, "550 nm": 48, "633 nm": 48, "650 nm": 49}, "permittivity_at_633_nm": {"ε1": 18, "ε2": 18}, "interband_ε2": {"0.5 eV": 16, "0.75 eV": 24, "1 eV": 14, "1.25 eV": 13, "1.5 eV": 13, "2 eV": 18, "3 eV": 24, "5 eV": 18}, "colour_CIELAB": {"L*": 75, "a*": 0, "b*": -2, "C*": 2}, "sunlight_absorbed_by_an_opaque_piece_percent": 52, "daylight_through_a_10_nm_film_percent": 20, "width_of_hyperbolic_range_eV": 0.0, "absorption_of_a_small_sphere_in_water_um2_per_um3": {"400 to 700 nm": 6.3, "700 to 1350 nm": 2.6}, "mean_interband_ε2_from_800_to_2500_nm": 16}, "structure": {"cell": {"a": 3.832, "c": 8.357}, "sites": [["Nb", "2g", 0, 0.5, 0.2547], ["Ga", "1a", 0, 0, 0], ["Sb", "1b", 0.5, 0.5, 0], ["Sb", "2g", 0, 0.5, 0.6115]], "relaxed_in": "r²SCAN", "starting_structure": "a calculated one from the Alexandria database"}, "ground_state": {"method": "r²SCAN", "program": "dft", "energy_above_hull_meV_per_atom": 15, "magnetic_order": "none"}, "notes_on_the_results": {"notes": ["The free electrons' plasma energy is 1.89 eV (1.9 across c and 1.8 along c). The mean ε₁ first rises through zero at 0.31 eV, but with an ε₂ of 25 that is too damped to count as a plasmon. The lowest zero that is sharp, or has little loss, is the plasmon at 17.95 eV.", "Up to 8 eV, the mean ε₂ of the transitions between bands has local peaks of 26 at 0.7 eV and 27 at 3.4 eV. It is already over 1 at 0.3 eV, the lowest energy that is looked at, so no onset is given. A clear window, in which it stays under 1 just above the plasmon, is looked for only where the plasmon lies under 5 eV.", "The absorption of a small sphere of it in water has no strong, clear peak between 0.5 and 5 eV, but rises to 28 μm² per μm³ by 5 eV. The sphere's plasmon needs ε₁ near −3.5 and a small ε₂.", "From 4.24 eV to 4.47 eV, ε₁ is negative for one polarisation and positive for another. But to count as hyperbolic it has to be larger in size than ε₂ in both, and no such range is 0.05 eV wide. Within that stretch it comes nearest at 4.44 eV, where ε is −1.2 + 23i across c and 1.4 + 22i along c."]}, "run_times": {"this_property": ["r²SCAN single point with independent-particle optics (6 atoms, 486 k-points, 89 bands, k·p interpolation between the k-points): 53 s on 4 vCPUs (AMD EPYC)."]}}